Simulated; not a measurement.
{"material": "a (100) superlattice of anatase TiO₂ and ZrO₂, with 3 and 1 planes of cations in turn, stress-free", "wanted": "its permittivity, soft modes and gap, as a capacitor's dielectric", "series": ["a (hkl) superlattice of anatase TiO₂ and ZrO₂, with 3 and 1 planes of cations in turn, stress-free: the layers' plane changes", "a (100) superlattice of anatase TiO₂ and ZrO₂, stress-free: the number of planes of each changes", "a (100) superlattice of anatase TiO₂ and another oxide, with 3 and 1 planes of cations in turn, stress-free: that oxide changes"], "method": "Plane-wave PAW DFT in VASP 6.6.1 (a patched build, r10 and r13), at 0 K and without spin, in a neutral periodic cell, Ti₁₂Zr₄O₃₂. It has a cutoff of 600 eV, mostly the GW potentials, a correction for Pulay stress, and 4 k-points, moved a quarter of a step off Γ. The learned potential PET-MAD searched for distortions from 34 shaken starts, and PBEsol relaxed its lowest minimum. Each functional relaxed the atoms and the lattice itself, and went on downhill wherever a vibration at Γ was unstable, alone or with a strain, whose stiffness was taken from the learned potential. So only distortions with this cell's period were tried. Force constants are by central differences: along all 141 directions in PBEsol, and along the soft and polar ones (23 in r²SCAN+rVV10 and 25 in the LDA) in the others, with PBEsol's between the rest. Optical permittivities and Born charges are by perturbation theory, which VASP doesn't have for meta-GGAs. So each permittivity that is labelled r²SCAN+rVV10 has that functional's structure and forces, but PBEsol's optical part and Born charges on that structure. For fields of 1 MV/cm, the atoms are relaxed at fixed strain under the field's forces on their zero-field Born charges, with the symmetry that the field leaves. Gaps are on a finer mesh through Γ. A hybrid's is for the r²SCAN+rVV10 structure, as PBEsol's gap there plus the hybrid's change from it on a coarse mesh. The dielectric-dependent hybrid is PBE0 with its share of exact exchange set to 1 over PBEsol's mean optical permittivity there. In PBEsol and the LDA the force constants and the relaxations in a field have a real-space grid twice as fine as the structure's, since the force on Zr is sensitive to it.", "definitions": "Permittivities are relative and at fixed strain, for one domain with classical ions at 0 K, and have no part from moving walls, hopping defects or carriers. a, b and c are the conventional axes of the ideal anatase structure, as this cell deforms them. Where it shears them, values along a, b and c are along the three perpendicular directions that lie nearest to them. A mean is a third of the trace. A numerical range is for every force constant being 0.1 eV/Å² stiffer or softer, and a permittivity is given as over a value where a direction that carries a dipole is too flat to resolve. The permittivity between two fields is the change in electric displacement over the change in field, each applied to the relaxed cell. An axis's soft mode is the lowest transverse vibration that gives at least a tenth of the ions' permittivity along it, or else the one that gives most. Where several give about a tenth, a slight change in the forces can change which that is. A negative frequency is an imaginary one. A polar distortion is one that allows a polarisation which the ions on their ideal sites wouldn't, and may be only a dopant's off-centring. Shifts are from the nearest ideal sites, less the anions' mean shift. Their polarisation has no part from the electrons, and includes that of the atoms that move around a dopant or vacancy, which isn't ferroelectricity. Space groups hold within 0.012 Å, and coordinations are Hoppe's effective ones. A cell's framework is the bonds of the cations on Ti's sites, up to 1.3 times each one's mean length. The cell counts as its phase while it keeps most of the ideal framework's bonds, gains few others, and keeps roughly its shape, so it may be tilted, distorted, or rebuilt around a dopant.", "known_errors": ["Against measurements, where the first method is judged by marks that were set beforehand. In these checks alone, a cell with any polar distortion counts as having a 1/ε of 0, since none of the measured crystals is ferroelectric.", "1/ε of rutile, anatase, SnO₂ and GeO₂ at room temperature, in r²SCAN+rVV10, PBEsol and the LDA: 7 values are off by a mean 27%, 31% and 21%, or with signs −23%, −31% and −19% (mark 20%). That misses.", "1/ε of rutile, titanates and BaZrO₃ under 50 K, in r²SCAN+rVV10, PBEsol and the LDA: 6 values are off by a mean 32%, 49% and 31%, or with signs −27%, −49% and −2.7% (mark 20%). That misses.", "1/ε between undoped oxides or their axes, in r²SCAN+rVV10, PBEsol and the LDA: 20 changes are off by 23%, 24% and 26% of their mean size (mark 50%); the sign is right in 20, 20 and 20 of 20 (mark 80%). That passes. Scored again afterwards, with each polar cell's own permittivity: 20 changes are off by 24%, 26% and 26% of their mean size; the sign is right in 20, 19 and 20 of 20.", "SrTiO₃'s permittivity between ±1 MV/cm at room temperature, from a fit that is probably extrapolated, and which of two directions in rutile a field lowers more, in r²SCAN+rVV10, PBEsol and the LDA: 1 value is off by 39%, 54% and 17%, or with signs 39%, 54% and 17% (mark 30%); the sign is right in 1, 1 and 1 of 1 (mark 100%). That misses.", "Undoped oxides' soft modes at room temperature, in r²SCAN+rVV10, PBEsol and the LDA: 11 values are off by a mean 17%, 27% and 15%, or with signs −14%, −27% and −9% (mark 15%). That misses.", "Undoped oxides' lattice constants at room temperature, in r²SCAN+rVV10, PBEsol and the LDA: 12 values are off by a mean 0.2%, 0.3% and 1.2%, or with signs −0.2%, −0.3% and −1.2% (mark 0.5%). That passes.", "Undoped oxides' optical permittivity, which for the first method is PBEsol's on its structure, in r²SCAN+rVV10, PBEsol and the LDA: 7 values are off by a mean 15%, 16% and 15%, or with signs 15%, 16% and 15% (mark 10%). That misses.", "Undoped oxides' gaps, mostly optical ones, in HSE06, the dielectric-dependent hybrid, r²SCAN+rVV10, PBEsol and the LDA: 18 values are off by a mean 8%, 6%, 29%, 42% and 40%, or with signs −2.6%, 3.0%, −29%, −42% and −40% (mark 10%); 11 changes are off by 38%, 20%, 38%, 48% and 43% of their mean size (mark 50%); the sign is right in 10, 11, 10, 9 and 10 of 11 (mark 80%). That passes.", "No superlattice has a check against measurements.", "A ferroelectric cell's permittivity is that of one frozen domain. So a dopant or strain that makes it more polar can lower it here, and yet raise it at room temperature, by bringing the Curie point nearer. No such permittivity has a check against measurements.", "A finer k-mesh moved a soft mode's force constant by up to 0.1 eV/Å² in rutile, anatase and SrTiO₃, which is about 3% of a permittivity of 100, and 30% of one of 1,000. Equivalent axes can differ by as much. Four cases were repeated whole on finer meshes, which moved their gaps by under 1%.", "In the first 63 repeats in Quantum ESPRESSO, with other potentials, PBEsol's 1/ε differed by a median 3%. Soft crystals differed more: KTaO₃'s permittivity was about 330 here and 2,500 there, and BaO's 109 and 75.", "The learned potential slightly favours polar forms. Of the first 135 cells that were searched again from another seed, two ended lower, by 1 and 4 meV per formula unit. "], "static_permittivity_normal_to_the_layers": {"r²SCAN+rVV10": 71.7, "PBEsol": 75.8, "LDA": 75.8}, "static_permittivity_along_a_b_c": {"r²SCAN+rVV10": [71.9, 61.1, 27.2], "PBEsol": [76.2, 65.8, 29.4], "LDA": [75.9, 52.9, 24.8]}, "mean_static_permittivity": {"r²SCAN+rVV10": 53.4, "PBEsol": 57.1, "LDA": 51.2}, "principal_static_permittivities": {"r²SCAN+rVV10": [24.3, 61.1, 74.8], "PBEsol": [25.4, 65.8, 80.1], "LDA": [24.4, 52.9, 76.3]}, "optical_permittivity_along_a_b_c": {"PBEsol on the r²SCAN+rVV10 structure": [6.25, 6.12, 5.7], "PBEsol": [6.22, 6.11, 5.7], "LDA": [6.29, 6.17, 5.72]}, "normal to the layers": {"static_permittivity's_numerical_range": {"r²SCAN+rVV10": [69.5, 74.0], "PBEsol": [73.3, 78.6], "LDA": [73.4, 78.4]}, "permittivity_between_fields_of_±1_MV_per_cm": {"r²SCAN+rVV10": 89.1, "PBEsol": 102, "LDA": 71.4}, "polarisation_gained_in_each_field_uC_per_cm2": {"r²SCAN+rVV10": [7.8, 7.8], "PBEsol": [8.93, 8.93], "LDA": [6.23, 6.23]}, "energy_stored_in_each_field_J_per_cm3": {"r²SCAN+rVV10": [3.95, 3.95], "PBEsol": [4.4, 4.4], "LDA": [3.03, 3.03]}}, "soft_mode_along_a_b_c_per_cm": {"r²SCAN+rVV10": [120, 41, 120], "PBEsol": [115, 43, 115], "LDA": [119, 38, 293]}, "its_share_of_the_ions'_permittivity": {"r²SCAN+rVV10": [0.32, 0.16, 0.13], "PBEsol": [0.52, 0.16, 0.15], "LDA": [0.63, 0.14, 0.49]}, "the_cell's_lowest_and_highest_optical_vibration_per_cm": {"PBEsol": [43, 828]}, "gap_eV": {"r²SCAN+rVV10": 2.61, "PBEsol": 2.25, "LDA": 2.19, "HSE06": 3.77, "dielectric-dependent hybrid": 3.72}, "dielectric-dependent_hybrid's_share_of_exact_exchange": 0.166, "space_group": {"r²SCAN+rVV10": "P2_1/m", "PBEsol": "P2_1/m", "LDA": "P2_1/m"}, "a_b_c_A": {"r²SCAN+rVV10": [3.818, 3.827, 9.895], "PBEsol": [3.814, 3.82, 9.906], "LDA": [3.785, 3.783, 9.837]}, "angles_deg": {"r²SCAN+rVV10": [90.0, 88.7, 90.0], "PBEsol": [90.0, 88.8, 90.0], "LDA": [90.0, 88.7, 90.0]}, "volume_per_formula_unit_A3": {"r²SCAN+rVV10": 36.14, "PBEsol": 36.07, "LDA": 35.2}, "mean_polar_shift_of_Ti_along_a_b_c_A": {"r²SCAN+rVV10": [0.0, 0.0, 0.0], "PBEsol": [0.0, 0.0, 0.0], "LDA": [0.0, 0.0, 0.0]}, "what_explains_them_in_r²SCAN+rVV10": {"by_element": {"Ti": {"mean_bond_A": 1.955, "shortest_bond_A": 1.868, "coordination": 5.8, "largest_shift_A": 0.09, "mean_PBEsol_born_charge_along_a_b_c_e": [6.29, 6.3, 5.5]}, "Zr": {"mean_bond_A": 2.054, "shortest_bond_A": 2.01, "coordination": 5.9, "largest_shift_A": 0.13, "mean_PBEsol_born_charge_along_a_b_c_e": [6.02, 5.5, 5.45]}, "O": {"largest_shift_A": 0.31, "mean_PBEsol_born_charge_along_a_b_c_e": [-3.11, -3.05, -2.74]}}, "framework's_bonds": {"ideal": 96, "lost": 0, "new": 0}, "valence_edge": {"over_the_mean_potential_at_the_oxygen_cores_eV": 122.27, "elements'_shares": {"O": 0.97}}, "conduction_edge": {"over_the_mean_potential_at_the_oxygen_cores_eV": 124.89, "elements'_shares": {"Ti": 0.96}}}, "changes": {"from": "anatase TiO₂, stress-free", "1000 over the mean static permittivity": {"r²SCAN+rVV10": -2.3, "PBEsol": -1.8, "LDA": -2.9, "methods_agree_on_the_sign": "yes"}, "the gap, in eV": {"r²SCAN+rVV10": 0.06, "PBEsol": 0.11, "LDA": 0.08, "HSE06": 0.08, "dielectric-dependent hybrid": 0.22, "methods_agree_on_the_sign": "yes"}}, "r²SCAN+rVV10_structure": {"cell_A": [[7.636, 0.0, 0.086], [0.0, 7.655, 0.0], [0.107, 0.0, 9.894]], "fractional_positions": {"Ti": "0.0030 0.0000 0.0088; 0.2430 0.2500 0.4995; 0.0088 0.2500 0.2431; 0.2570 0.0000 0.7505; 0.0030 0.5000 0.0088; 0.2430 0.7500 0.4995; 0.0088 0.7500 0.2431; 0.2570 0.5000 0.7505; 0.4912 0.0000 0.0069; 0.4970 0.2500 0.2412; 0.4912 0.5000 0.0069; 0.4970 0.7500 0.2412", "Zr": "0.7403 0.2500 0.4899; 0.7597 0.0000 0.7601; 0.7403 0.7500 0.4899; 0.7597 0.5000 0.7601", "O": "0.0011 0.0000 0.2067; 0.2612 0.2500 0.7017; 0.0040 0.2500 0.4453; 0.2535 0.0000 0.9660; 0.2388 0.0000 0.5483; 0.0066 0.2500 0.0454; 0.2465 0.2500 0.2840; 0.0212 0.0000 0.8078; 0.0011 0.5000 0.2067; 0.2612 0.7500 0.7017; 0.0040 0.7500 0.4453; 0.2535 0.5000 0.9660; 0.2388 0.5000 0.5483; 0.0066 0.7500 0.0454; 0.2465 0.7500 0.2840; 0.0212 0.5000 0.8078; 0.4934 0.0000 0.2046; 0.7906 0.2500 0.7023; 0.4788 0.2500 0.4422; 0.7542 0.0000 0.9710; 0.7094 0.0000 0.5477; 0.4989 0.2500 0.0433; 0.7458 0.2500 0.2790; 0.4960 0.0000 0.8047; 0.4934 0.5000 0.2046; 0.7906 0.7500 0.7023; 0.4788 0.7500 0.4422; 0.7542 0.5000 0.9710; 0.7094 0.5000 0.5477; 0.4989 0.7500 0.0433; 0.7458 0.7500 0.2790; 0.4960 0.5000 0.8047"}}, "run_times": ["a search with the learned potential PET-MAD (48 atoms): 150 s on 16 vCPUs (Intel Xeon).", "PBEsol relaxation in VASP, 2 runs (48 atoms): 217 to 328 s each on 32 vCPUs (AMD EPYC, Intel Xeon).", "PBEsol forces on displaced atoms in VASP, 6 runs (48 atoms): 1,451 to 4,244 s each on 32 vCPUs (AMD EPYC, Intel Xeon).", "r²SCAN+rVV10 relaxation in VASP (48 atoms): 1,458 s on 32 vCPUs (AMD EPYC).", "PBEsol permittivity and Born charges by perturbation theory in VASP, 2 runs (48 atoms): 1,422 to 1,534 s each on 32 vCPUs (AMD EPYC).", "r²SCAN+rVV10 forces on displaced atoms in VASP, 3 runs (48 atoms): 846 to 1,353 s each on 32 vCPUs (AMD EPYC).", "LDA relaxation in VASP (48 atoms): 475 s on 32 vCPUs (AMD EPYC).", "LDA forces on displaced atoms in VASP, 3 runs (48 atoms): 480 to 1,712 s each on 32 vCPUs (AMD EPYC, Intel Xeon).", "r²SCAN+rVV10 relaxation under constant forces in VASP, 2 runs (48 atoms): 1,141 to 1,768 s each on 32 vCPUs (AMD EPYC).", "r²SCAN+rVV10 levels on a fine mesh in VASP (48 atoms): 1,406 s on 32 vCPUs (AMD EPYC).", "PBEsol relaxation under constant forces in VASP (48 atoms): 702 s on 32 vCPUs (Intel Xeon).", "PBEsol levels on a fine mesh in VASP, 2 runs (48 atoms): 672 to 989 s each on 32 vCPUs (AMD EPYC, Intel Xeon).", "LDA permittivity and Born charges by perturbation theory in VASP (48 atoms): 2,242 s on 32 vCPUs (Intel Xeon).", "LDA relaxation under constant forces in VASP (48 atoms): 436 s on 32 vCPUs (Intel Xeon).", "LDA levels on a fine mesh in VASP (48 atoms): 863 s on 32 vCPUs (AMD EPYC).", "HSE06 single point in VASP (48 atoms): 1,504 s on 32 vCPUs (AMD EPYC).", "dielectric-dependent hybrid single point in VASP (48 atoms): 1,461 s on 32 vCPUs (AMD EPYC)."]}